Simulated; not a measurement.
{"formula": "LaBiO3", "space_group": "R-3", "property": "Seebeck coefficient against doping and temperature", "of": {"carriers": "electrons"}, "method": {"name": "Boltzmann equation at a constant relaxation time, on r²SCAN's bands with spin–orbit coupling", "program": "The DFT code and BoltzTraP2 26.3.1", "known_error": "In our only tests with gaps over 1 eV in r²SCAN, on three oxides and TiCoSb, whose gaps reach 2.2 eV, it fell short of all 14 measured coefficients, typically by a third."}, "notes": ["BoltzTraP2 interpolated the bands from 172 k-points that symmetry leaves distinct, and misses further points near the edges by about 1 meV.", "Each mass is that of one parabolic band with as many electrons and the same conductivity or Seebeck coefficient.", "The values without an axis are for grains of all orientations side by side.", "While one sign of carrier conducts, the coefficient depends on how the relaxation time changes with energy, and not on its length. The second set of values has scattering in proportion to the density of states, which in doped crystals missed measurements by more, nearly always falling short, and sometimes had the wrong sign.", "Doping only moves the Fermi level in the static crystal's bands, which is crude at 10²¹ per cm³. Phonon drag and polarons are left out, and whether the crystal can be so doped or so heated isn't calculated.", "The remaining notes are on the crystal's structure and ground state.", "With spin–orbit coupling a gap in r²SCAN is usually too narrow, so it needn't be nearer the real one than the gap without."], "caution": "Some of these results are doubtful; see the notes after them.", "values": {"net_doping_per_cm3": [1e+18, 1e+19, 1e+20, 1e+21], "seebeck_coefficient_microvolt_per_K": {"300 K": [-503, -307, -134, -70], "600 K": [-623, -426, -242, -116], "900 K": [-706, -508, -315, -152]}, "seebeck_coefficient_with_scattering_by_density_of_states_microvolt_per_K": {"300 K": [-446, -252, -83, 25], "600 K": [-537, -340, -150, -4], "900 K": [-605, -407, -213, -49]}, "seebeck_coefficient_by_axis_microvolt_per_K": {"a": {"300 K": [-502, -307, -135, -93], "600 K": [-642, -445, -264, -142], "900 K": [-732, -535, -342, -176]}, "c": {"300 K": [-503, -307, -133, -51], "600 K": [-612, -415, -228, -93], "900 K": [-685, -487, -294, -128]}}, "conductivity_over_relaxation_time_1e18_per_ohm_m_s": {"300 K": [0.03, 0.3, 2.8, 20], "600 K": [0.025, 0.24, 2.3, 16], "900 K": [0.018, 0.18, 1.7, 13]}, "conductivity_over_relaxation_time_by_axis_1e18_per_ohm_m_s": {"a": {"300 K": [0.016, 0.16, 1.5, 13], "600 K": [0.014, 0.14, 1.4, 12], "900 K": [0.012, 0.12, 1.1, 9.8]}, "c": {"300 K": [0.058, 0.57, 5.4, 33], "600 K": [0.045, 0.45, 4.2, 26], "900 K": [0.031, 0.31, 2.9, 20]}}, "fermi_level_above_the_conduction_band_bottom_eV": {"300 K": [-0.09, -0.02, 0.06, 0.22], "600 K": [-0.24, -0.12, 0.01, 0.19], "900 K": [-0.43, -0.25, -0.07, 0.14]}, "conductivity_mass_in_electron_masses": {"300 K": [0.94, 0.94, 0.99, 1.4], "600 K": [1.1, 1.1, 1.2, 1.7], "900 K": [1.6, 1.6, 1.6, 2.1]}, "seebeck_mass_in_electron_masses": {"300 K": [1.1, 1.1, 1.1, 2.4], "600 K": [1.4, 1.4, 1.5, 2.2], "900 K": [1.7, 1.7, 1.8, 2.1]}, "highest_power_factor_over_relaxation_time_1e10_W_per_m_K2_s": {"300 K": 9.7, "600 K": 22, "900 K": 31}, "doping_at_that_power_factor_per_cm3": {"300 K": 1e+21, "600 K": 9e+20, "900 K": 9e+20}, "seebeck_coefficient_at_that_power_factor_microvolt_per_K": {"300 K": -70, "600 K": -120, "900 K": -159}, "with_a_coefficient_of_at_least_100_microvolt_per_K": {"highest_power_factor_over_relaxation_time_1e10_W_per_m_K2_s": {"300 K": 5.2}, "doping_at_that_power_factor_per_cm3": {"300 K": 2e+20}, "seebeck_coefficient_at_that_power_factor_microvolt_per_K": {"300 K": -100}}, "gap_of_these_bands_eV": 3.16}, "structure": {"cell": {"a": 6.328, "c": 14.963}, "sites": [["La", "6c", 0, 0, 0.1304], ["Bi", "6c", 0, 0, 0.3525], ["O", "18f", 0.0354, 0.2782, 0.7429]], "relaxed_in": "r²SCAN", "starting_structure": "a calculated one from the Alexandria database"}, "ground_state": {"method": "r²SCAN", "program": "dft", "energy_above_hull_meV_per_atom": 84, "magnetic_order": "none"}, "notes_on_the_results": {"notes": ["The bands have a gap of 3.16 eV, against a gap of 3.33 eV without spin–orbit coupling. r²SCAN puts empty f bands too low and filled ones too high, so these results would be unreliable if the narrow f bands of La lay near a band edge, which this calculation doesn't tell.", "Within 0.3 eV of their bottom, the conduction bands have minima at the zone-boundary point k = (0, 0, 1.5) (one valley) and at the zone-boundary point k = (0.5, 0, 0.5) (3 valleys, 0.18 eV higher). Here k is in the reciprocal axes of the conventional cell. Valleys with a barrier of under 15 meV between them count as one.", "The highest power factor is sought among the dopings of 10¹⁷ to 10²¹ per cm³ that give the coefficient the carriers' own sign, and leave the Fermi level within 0.5 eV of the gap. At 300 K it is still rising at one of those limits. At 300 K its coefficient is under 100 μV/K in size, so the carriers' own conduction of heat would leave a poor thermoelectric.", "The remaining notes are on the crystal's structure and ground state.", "Another structure of this formula, one built by analogy with a form of LaAsO₃, in space group P2_1/m, lies 5 meV per atom below the crystal.", "Without spin–orbit coupling, a wide gap in r²SCAN of an oxide of Bi is typically within about 10% of the measured edge of absorption."]}, "run_times": {"this_property": ["r²SCAN+SOC single point with band energies, 3 runs (10 atoms, 4×4×4 k-mesh): from 11 s (bands at 48 k-points) to 22 s (bands at 120 k-points) on 16 vCPUs (AMD EPYC), summing to 45 s.", "BoltzTraP2, band interpolation and Boltzmann transport (10 atoms, 8 bands, 172 irreducible k-points): 7 s on 4 vCPUs (AMD EPYC).", "BoltzTraP2, band interpolation and search for valleys (10 atoms, 8 bands, 172 irreducible k-points): 3 s on 4 vCPUs (AMD EPYC).", "Together these used 13 vCPU-minutes."]}}